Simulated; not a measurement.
{"series": "Responses to fields and strains: Hf0.5Zr0.5O2 with n Ge on cation sites, in a cell of 32 formula units, as a (001) film at -2% strain", "what_changes": "the number n", "about": "These values are gathered from the members' own records, and the series may have further members that aren't given here. A pair of members is compared in the methods that have both. The methods disagree on it if two put it in opposite orders, each by more than any stated margin, and it's otherwise too close to tell if one is within that margin. Signs are counted likewise. A percentage is null where the mean size is within the margin. Agreement between methods doesn't show that they're right.", "quantities": [{"quantity": "the polar phase's static permittivity normal to the film", "methods_and_checks": ["DFT, for one domain at 0 K, from structures that the learned potential PET-MAD proposed. Each functional has its own relaxations. Against measurements, the static permittivity of stress-free cells in r²SCAN+rVV10 had errors of −31 to +145% (8 values) in HfO2 and its alloys and −11 to +27% (6 values) in ZrO2 and its alloys."], "members": [{"member": "n = 0 (Hf16Zr16O64)", "r²SCAN+rVV10": 22.9, "r²SCAN": 23.4, "PBEsol": 23.7, "LDA": 22.4}, {"member": "n = 2 (Hf15Zr15Ge2O64)", "r²SCAN+rVV10": 25.1, "r²SCAN": 26.0, "PBEsol": 25.8, "LDA": 24.4}], "agreement": {"margin": 0.2, "all methods": {"on_each_member's_sign": {"agree": 2, "disagree": 0}, "on_each_pair's_order": {"agree": 1, "disagree": 0}}, "r²SCAN against r²SCAN+rVV10": {"on_each_member's_sign": {"agree": 2, "disagree": 0}, "on_each_pair's_order": {"agree": 1, "disagree": 0}, "mean_difference": 0.7, "mean_absolute_difference_as_percent_of_the_mean_size": 2.9, "mean_absolute_difference_in_changes_between_members_as_percent_of_their_mean_size": 18.2}, "PBEsol against r²SCAN+rVV10": {"on_each_member's_sign": {"agree": 2, "disagree": 0}, "on_each_pair's_order": {"agree": 1, "disagree": 0}, "mean_difference": 0.75, "mean_absolute_difference_as_percent_of_the_mean_size": 3.1, "mean_absolute_difference_in_changes_between_members_as_percent_of_their_mean_size": 4.5}, "LDA against r²SCAN+rVV10": {"on_each_member's_sign": {"agree": 2, "disagree": 0}, "on_each_pair's_order": {"agree": 1, "disagree": 0}, "mean_difference": -0.6, "mean_absolute_difference_as_percent_of_the_mean_size": 2.5, "mean_absolute_difference_in_changes_between_members_as_percent_of_their_mean_size": 9.1}}}, {"quantity": "the polar phase's e33, in C/m²", "methods_and_checks": ["DFT, for one domain at 0 K, from structures that the learned potential PET-MAD proposed. Each functional has its own relaxations. Signs are for an axis along the polarisation, as counted from the fluorite structure. This quantity wasn't checked against measurements in HfO2 or ZrO2."], "members": [{"member": "n = 0 (Hf16Zr16O64)", "r²SCAN+rVV10": -0.9, "r²SCAN": -0.71, "PBEsol": -0.82, "LDA": -1.05}, {"member": "n = 2 (Hf15Zr15Ge2O64)", "r²SCAN+rVV10": -1.16, "r²SCAN": -1.05, "PBEsol": -1.07, "LDA": -1.26}], "agreement": {"margin": 0.015, "all methods": {"on_each_member's_sign": {"agree": 2, "disagree": 0}, "on_each_pair's_order": {"agree": 1, "disagree": 0}}, "r²SCAN against r²SCAN+rVV10": {"on_each_member's_sign": {"agree": 2, "disagree": 0}, "on_each_pair's_order": {"agree": 1, "disagree": 0}, "mean_difference": 0.15, "mean_absolute_difference_as_percent_of_the_mean_size": 14.6, "mean_absolute_difference_in_changes_between_members_as_percent_of_their_mean_size": 30.8}, "PBEsol against r²SCAN+rVV10": {"on_each_member's_sign": {"agree": 2, "disagree": 0}, "on_each_pair's_order": {"agree": 1, "disagree": 0}, "mean_difference": 0.085, "mean_absolute_difference_as_percent_of_the_mean_size": 8.3, "mean_absolute_difference_in_changes_between_members_as_percent_of_their_mean_size": 3.8}, "LDA against r²SCAN+rVV10": {"on_each_member's_sign": {"agree": 2, "disagree": 0}, "on_each_pair's_order": {"agree": 1, "disagree": 0}, "mean_difference": -0.125, "mean_absolute_difference_as_percent_of_the_mean_size": 12.1, "mean_absolute_difference_in_changes_between_members_as_percent_of_their_mean_size": 19.2}}}, {"quantity": "the polar phase's d33 with its plane clamped, in pm/V", "methods_and_checks": ["DFT, for one domain at 0 K, from structures that the learned potential PET-MAD proposed. Each functional has its own relaxations. Signs are for an axis along the polarisation, as counted from the fluorite structure. This quantity wasn't checked against measurements in HfO2 or ZrO2."], "members": [{"member": "n = 0 (Hf16Zr16O64)", "r²SCAN+rVV10": -2.13, "r²SCAN": -1.66, "PBEsol": -2.01, "LDA": -2.47}, {"member": "n = 2 (Hf15Zr15Ge2O64)", "r²SCAN+rVV10": -2.75, "r²SCAN": -2.49, "PBEsol": -2.64, "LDA": -2.98}], "agreement": {"margin": 0.05, "all methods": {"on_each_member's_sign": {"agree": 2, "disagree": 0}, "on_each_pair's_order": {"agree": 1, "disagree": 0}}, "r²SCAN against r²SCAN+rVV10": {"on_each_member's_sign": {"agree": 2, "disagree": 0}, "on_each_pair's_order": {"agree": 1, "disagree": 0}, "mean_difference": 0.365, "mean_absolute_difference_as_percent_of_the_mean_size": 15.0, "mean_absolute_difference_in_changes_between_members_as_percent_of_their_mean_size": 33.9}, "PBEsol against r²SCAN+rVV10": {"on_each_member's_sign": {"agree": 2, "disagree": 0}, "on_each_pair's_order": {"agree": 1, "disagree": 0}, "mean_difference": 0.115, "mean_absolute_difference_as_percent_of_the_mean_size": 4.7, "mean_absolute_difference_in_changes_between_members_as_percent_of_their_mean_size": 1.6}, "LDA against r²SCAN+rVV10": {"on_each_member's_sign": {"agree": 2, "disagree": 0}, "on_each_pair's_order": {"agree": 1, "disagree": 0}, "mean_difference": -0.285, "mean_absolute_difference_as_percent_of_the_mean_size": 11.7, "mean_absolute_difference_in_changes_between_members_as_percent_of_their_mean_size": 17.7}}}, {"quantity": "the monoclinic phase's static permittivity normal to the film, with its long axis (when stress-free) along the film's normal and its twofold axis in the film's plane", "methods_and_checks": ["DFT, for one domain at 0 K, from structures that the learned potential PET-MAD proposed. Each functional has its own relaxations. Against measurements, the static permittivity of stress-free cells in r²SCAN+rVV10 had errors of −31 to +145% (8 values) in HfO2 and its alloys and −11 to +27% (6 values) in ZrO2 and its alloys."], "members": [{"member": "n = 0 (Hf16Zr16O64)", "r²SCAN+rVV10": 15.1, "r²SCAN": 15.4, "PBEsol": 15.6, "LDA": 14.9}, {"member": "n = 2 (Hf15Zr15Ge2O64)", "r²SCAN+rVV10": 15.4, "r²SCAN": 15.7, "PBEsol": 16.0, "LDA": 15.2}], "agreement": {"margin": 0.2, "all methods": {"on_each_member's_sign": {"agree": 2, "disagree": 0}, "on_each_pair's_order": {"agree": 1, "disagree": 0}}, "r²SCAN against r²SCAN+rVV10": {"on_each_member's_sign": {"agree": 2, "disagree": 0}, "on_each_pair's_order": {"agree": 1, "disagree": 0}, "mean_difference": 0.3, "mean_absolute_difference_as_percent_of_the_mean_size": 2.0, "mean_absolute_difference_in_changes_between_members_as_percent_of_their_mean_size": 0.0}, "PBEsol against r²SCAN+rVV10": {"on_each_member's_sign": {"agree": 2, "disagree": 0}, "on_each_pair's_order": {"agree": 1, "disagree": 0}, "mean_difference": 0.55, "mean_absolute_difference_as_percent_of_the_mean_size": 3.6, "mean_absolute_difference_in_changes_between_members_as_percent_of_their_mean_size": 33.3}, "LDA against r²SCAN+rVV10": {"on_each_member's_sign": {"agree": 2, "disagree": 0}, "on_each_pair's_order": {"agree": 1, "disagree": 0}, "mean_difference": -0.2, "mean_absolute_difference_as_percent_of_the_mean_size": 1.3, "mean_absolute_difference_in_changes_between_members_as_percent_of_their_mean_size": 0.0}}}]}